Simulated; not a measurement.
{"material": "amorphous SiO₂/largely crystalline HfO₂ with an oxide layer of 75% Sm and 25% Zr", "family": "dipole layers between amorphous silica and largely crystalline hafnia", "design": {"dopant": "Zr", "codopant": "Sm", "share": 75}, "added_cations_1e14_per_cm2": {"Sm": 5.44, "Zr": 1.81}, "method": "Learned potentials made this structure. NEP89 quenched the two films, and PET-MAD relaxed them, and then, with every mass set to 25 u, melted the middle of the stack at 5000 K, held it at 3200 K for 4.5 ps, cooled it to 1400 K in 9 ps and then to 100 K, and relaxed it. r²SCAN in our DFT code at 500 eV (PAW, Γ point, dipole correction) then relaxed it for up to 12 steps, towards 0.12 eV/Å. Atoms tagged 0 stayed where the potentials put them, and those tagged 2 moved as one body. The undoped stacks' and crystalline oxides' values were calculated beforehand in our DFT code, with the same PAW files. A threshold shift is the vacuum step of a blank, which is the same stack with a layer of HfO₂, less this stack's. The learned potential is poor for open 4f shells, so it melted Y in place of Sm, and only the DFT relaxation tells the two apart. There Sm is trivalent, with its 4f electrons held in the core, so their levels are left out of the gap.", "check_against_measurements": "This method missed its check: for six elements, differences between mean shifts were 0.32 V off, where 0.25 was allowed and predicting no change gives 0.44. That supports a large change's direction, and not its size. The other quantities are unchecked. No measured shift was compared for Sm. No measured shift was compared for Zr.", "limits": "There is no silicon channel, gate metal or fixed charge, and the layer was put at the interface by hand. The potentials have no explicit long-range electrostatics. PET-MAD's energies favour large dipoles more than r²SCAN's do, so it probably exaggerates differences between layers. The slab's free faces can set its gap. The melt's height is fixed by an assumed volume for each oxide, which the added thickness mostly repeats.", "note": "This is one small glass. Its step scatters from glass to glass by 0.6 to 1.2 V, depending on the layer, so only the mean of many is a prediction. A state's shares are as our DFT code divides it among the atoms, and another division would give other shares.", "caution": "Some of these results are doubtful; see the notes after them.", "zero_of_the_shifts": "The blank only adds HfO₂ to HfO₂, which should shift nothing, yet its vacuum step lies 0.26 ± 0.05 V from that of the stack with no layer, for an unknown cause. So the zero of these shifts is unsure by about that much, and those from the blank were mostly more negative than the measured ones.", "threshold_shift_of_all_cells_V": {"mean": -0.406, "standard_error": 0.067, "cells": 128, "mean_from_the_stack_with_no_layer": -0.142}, "r2SCAN": {"vacuum_step_hafnia_less_silica_eV": -1.636, "slab_gap_eV": 4.092, "highest_filled_state_shares": {"Si": 0.03, "O": 0.95, "Hf": 0.0, "Sm": 0.01, "Zr": 0.0}, "lowest_empty_state_shares": {"Si": 0.0, "O": 0.38, "Hf": 0.27, "Sm": 0.02, "Zr": 0.33}, "threshold_shift_V": 0.11, "largest_force_left_eV_per_angstrom": 0.39, "dopants": {"Sm": {"effective_coordination_number": 4.68, "oxygen_bond_angstrom": 2.275, "share_of_its_oxygens_on_Si": 0.7, "share_of_its_oxygens_on_Hf": 0.35}, "Zr": {"effective_coordination_number": 6.27, "oxygen_bond_angstrom": 2.134, "share_of_its_oxygens_on_Si": 0.17, "share_of_its_oxygens_on_Hf": 1.0}}, "Si_O_Si_bridges": 37, "oxygens_on_one_Si": 22, "O_O_bonds": 0}, "structure_from_the_learned_potentials": {"cell_angstrom": [10.5, 10.5, 30.0], "elements": "Si Si O O Si O Si O Si Si O O O O O O Si O O Si O O Si O O O O O Si O O O O Si O O Si Si O O Si O Si Si O O Si Si O O O O O O Si O O O O O O O Si O O Si O Si Si O O Si O O O Hf Hf O Hf Hf O Hf Hf O O O O O O Hf O O O O O O O O O Hf Hf O O O Hf Hf O O O Hf O O O O Hf O Hf O O Hf Hf O Hf Hf Hf Hf O O O O O Hf O Hf O O O O O Hf O O O Hf Sm O O O O O O Sm O Zr Sm O Zr Sm O Sm O O O Sm O", "tags": "101011110001111000100001101100000001100111100011101010011100011000010001112212221112122122111221222121121112122221211122121121211122221121211122111111111111111111111", "positions_angstrom": [[2.591, 8.908, 15.691], [3.743, 7.962, 6.48], [0.442, 0.627, 14.406], [6.683, 7.696, 8.376], [0.053, 9.581, 14.544], [1.241, 7.765, 9.858], [4.574, 2.874, 11.783], [2.733, 5.653, 9.571], [7.82, 4.75, 7.534], [2.595, 2.684, 7.81], [5.491, 1.182, 6.647], [0.485, 3.919, 14.323], [4.676, 4.78, 16.39], [5.624, 1.89, 15.749], [4.546, 1.396, 11.004], [7.615, 5.301, 9.052], [2.109, 6.927, 8.79], [10.08, 1.79, 8.646], [6.224, 6.943, 10.778], [6.416, 6.373, 9.26], [4.412, 10.348, 8.609], [3.906, 3.559, 8.129], [4.159, 0.345, 7.073], [9.481, 8.949, 13.459], [5.936, 9.697, 10.553], [9.396, 4.462, 7.37], [3.276, 2.919, 12.742], [5.973, 3.272, 12.464], [6.806, 7.455, 6.764], [1.114, 6.364, 7.658], [6.284, 1.548, 9.143], [2.072, 2.208, 9.246], [2.573, 7.153, 5.628], [4.028, 4.717, 9.25], [5.128, 5.672, 8.597], [0.591, 7.476, 19.007], [10.432, 8.737, 9.709], [6.64, 1.864, 7.578], [7.368, 5.939, 6.508], [3.572, 7.626, 15.401], [8.422, 6.805, 16.895], [1.452, 8.713, 14.49], [8.752, 7.978, 12.337], [9.496, 8.738, 6.836], [3.752, 9.564, 6.18], [1.523, 3.654, 7.137], [7.179, 2.366, 15.658], [0.694, 1.396, 9.772], [4.423, 4.095, 10.662], [0.493, 5.216, 5.441], [7.194, 8.645, 12.552], [6.892, 3.44, 7.301], [3.534, 10.231, 15.58], [9.544, 8.254, 8.397], [1.056, 6.641, 6.066], [8.633, 6.435, 12.628], [9.417, 8.456, 10.942], [0.45, 1.864, 11.266], [3.296, 7.754, 8.045], [2.926, 1.389, 6.919], [8.011, 1.134, 7.18], [0.587, 10.228, 9.701], [3.442, 4.124, 17.098], [10.473, 7.84, 5.883], [5.292, 7.533, 6.148], [9.605, 1.288, 7.152], [10.063, 10.273, 6.771], [5.263, 0.505, 9.858], [0.107, 3.94, 6.432], [7.954, 8.522, 6.294], [10.096, 2.412, 6.044], [5.899, 8.406, 11.513], [3.235, 2.315, 20.304], [8.321, 0.431, 18.749], [1.923, 4.014, 22.742], [8.643, 0.513, 24.124], [7.194, 2.317, 19.195], [4.641, 7.519, 22.549], [3.396, 0.515, 24.134], [6.057, 2.265, 23.024], [8.545, 5.924, 20.577], [4.6, 0.701, 16.923], [0.259, 4.31, 16.161], [9.894, 4.017, 22.538], [0.774, 4.076, 19.027], [9.892, 0.516, 22.542], [4.692, 2.269, 24.5], [5.795, 9.335, 20.69], [4.642, 0.519, 22.546], [0.81, 5.765, 23.024], [7.237, 5.721, 17.267], [5.886, 3.937, 19.047], [0.555, 2.184, 20.762], [9.891, 7.516, 22.539], [1.922, 7.517, 22.744], [7.63, 7.496, 15.651], [9.94, 2.268, 24.498], [7.5, 9.266, 24.548], [7.499, 5.761, 24.553], [6.962, 9.288, 18.915], [6.057, 9.265, 23.026], [2.07, 4.914, 16.634], [3.25, 5.785, 20.802], [2.249, 2.266, 24.559], [9.676, 7.574, 20.417], [9.66, 0.436, 20.421], [3.138, 7.473, 18.847], [2.25, 9.266, 24.558], [8.45, 9.178, 20.473], [3.394, 7.516, 24.136], [7.172, 0.515, 22.732], [4.642, 4.023, 22.548], [1.922, 0.516, 22.746], [0.534, 9.301, 20.851], [0.809, 2.265, 23.028], [5.758, 2.23, 20.91], [7.059, 5.605, 19.268], [5.761, 5.764, 20.894], [9.941, 9.262, 24.498], [8.646, 7.512, 24.125], [9.799, 3.975, 20.448], [7.498, 2.263, 24.547], [4.374, 0.552, 20.396], [4.447, 7.535, 20.413], [0.808, 9.265, 23.027], [1.867, 9.16, 19.058], [7.172, 4.015, 22.734], [3.271, 9.291, 20.616], [5.876, 7.435, 18.886], [7.748, 2.359, 17.196], [7.168, 7.513, 22.74], [3.394, 4.015, 24.135], [9.941, 5.763, 24.495], [8.645, 4.013, 24.123], [0.531, 5.759, 20.931], [3.141, 0.362, 18.605], [4.692, 5.766, 24.51], [8.548, 2.166, 20.684], [2.249, 5.766, 24.555], [4.436, 4.005, 20.46], [3.284, 2.49, 17.177], [8.409, 4.015, 19.031], [4.694, 9.268, 24.505], [6.055, 5.763, 23.031], [1.27, 2.271, 13.176], [9.771, 6.018, 16.556], [6.158, 9.605, 16.861], [4.522, 8.245, 12.306], [8.024, 1.065, 15.089], [9.585, 9.45, 15.866], [1.789, 9.003, 17.058], [3.652, 6.72, 13.424], [0.444, 2.505, 17.049], [1.715, 2.14, 18.818], [5.484, 6.717, 16.254], [8.434, 7.739, 18.29], [1.862, 5.851, 19.327], [7.104, 4.897, 13.267], [0.496, 0.437, 18.79], [7.483, 9.49, 14.885], [7.628, 3.717, 14.937], [3.366, 4.474, 18.711], [5.71, 0.72, 18.806], [9.535, 0.905, 16.859], [5.499, 6.149, 14.062]]}, "structure_after_r2SCAN": {"cell_angstrom": [10.5, 10.5, 30.0], "elements": "Si Si O O Si O Si O Si Si O O O O O O Si O O Si O O Si O O O O O Si O O O O Si O O Si Si O O Si O Si Si O O Si Si O O O O O O Si O O O O O O O Si O O Si O Si Si O O Si O O O Hf Hf O Hf Hf O Hf Hf O O O O O O Hf O O O O O O O O O Hf Hf O O O Hf Hf O O O Hf O O O O Hf O Hf O O Hf Hf O Hf Hf Hf Hf O O O O O Hf O Hf O O O O O Hf O O O Hf Sm O O O O O O Sm O Zr Sm O Zr Sm O Sm O O O Sm O", "tags": "101011110001111000100001101100000001100111100011101010011100011000010001112212221112122122111221222121121112122221211122121121211122221121211122111111111111111111111", "positions_angstrom": [[3.019, 8.221, 15.542], [3.743, 7.962, 6.48], [0.953, -0.009, 14.348], [6.683, 7.696, 8.376], [0.48, 8.953, 14.415], [1.256, 7.77, 9.852], [4.7, 2.856, 11.718], [2.731, 5.646, 9.563], [7.82, 4.75, 7.534], [2.595, 2.684, 7.81], [5.491, 1.182, 6.647], [0.671, 3.272, 14.515], [5.387, 4.103, 16.326], [6.278, 0.918, 15.482], [4.473, 1.395, 10.948], [7.615, 5.301, 9.052], [2.109, 6.927, 8.79], [10.08, 1.79, 8.646], [6.229, 6.913, 10.764], [6.416, 6.373, 9.26], [4.412, 10.348, 8.609], [3.906, 3.559, 8.129], [4.159, 0.345, 7.073], [9.846, 8.466, 13.332], [5.918, 9.689, 10.654], [9.396, 4.462, 7.37], [3.533, 3.036, 12.832], [6.213, 3.089, 12.178], [6.806, 7.455, 6.764], [1.114, 6.364, 7.658], [6.284, 1.548, 9.143], [2.072, 2.208, 9.246], [2.573, 7.153, 5.628], [4.028, 4.717, 9.25], [5.128, 5.672, 8.597], [1.211, 6.831, 18.892], [10.484, 8.769, 9.646], [6.64, 1.864, 7.578], [7.368, 5.939, 6.508], [3.908, 6.88, 15.292], [9.025, 6.296, 16.739], [1.86, 8.064, 14.353], [8.947, 7.777, 12.141], [9.496, 8.738, 6.836], [3.752, 9.564, 6.18], [1.523, 3.654, 7.137], [7.726, 1.716, 15.455], [0.717, 1.376, 9.745], [4.429, 4.151, 10.694], [0.493, 5.216, 5.441], [7.411, 8.458, 12.493], [6.892, 3.44, 7.301], [4.044, 9.499, 15.472], [9.544, 8.254, 8.397], [1.056, 6.641, 6.066], [8.886, 6.207, 12.174], [9.435, 8.599, 10.843], [0.494, 1.763, 11.267], [3.296, 7.754, 8.045], [2.926, 1.389, 6.919], [8.011, 1.134, 7.18], [0.686, 10.227, 9.58], [4.113, 3.452, 16.954], [10.473, 7.84, 5.883], [5.292, 7.533, 6.148], [9.605, 1.288, 7.152], [10.063, 10.273, 6.771], [5.272, 0.474, 9.865], [0.107, 3.94, 6.432], [7.954, 8.522, 6.294], [10.096, 2.412, 6.044], [6.001, 8.343, 11.574], [3.89, 1.67, 20.191], [8.903, -0.195, 18.632], [2.572, 3.378, 22.594], [9.292, -0.123, 23.976], [7.798, 1.658, 19.042], [5.291, 6.883, 22.401], [4.045, -0.12, 23.986], [6.706, 1.629, 22.876], [9.194, 5.281, 20.381], [5.119, -0.01, 16.787], [0.859, 3.762, 16.332], [10.543, 3.382, 22.39], [1.29, 3.568, 18.757], [10.542, -0.12, 22.394], [5.341, 1.633, 24.352], [6.432, 8.709, 20.573], [5.291, -0.117, 22.398], [1.459, 5.13, 22.876], [7.893, 5.169, 17.148], [6.487, 3.292, 18.894], [1.216, 1.629, 20.581], [10.54, 6.881, 22.391], [2.572, 6.882, 22.596], [8.202, 6.906, 15.473], [10.59, 1.632, 24.35], [8.15, 8.63, 24.4], [8.149, 5.125, 24.405], [7.566, 8.651, 18.798], [6.706, 8.63, 22.878], [2.762, 4.215, 16.401], [3.899, 5.153, 20.656], [2.899, 1.63, 24.411], [10.298, 6.953, 20.289], [10.264, -0.202, 20.283], [3.772, 6.841, 18.682], [2.9, 8.63, 24.41], [9.083, 8.555, 20.379], [4.044, 6.88, 23.988], [7.821, -0.121, 22.584], [5.291, 3.387, 22.4], [2.571, -0.12, 22.598], [1.167, 8.66, 20.718], [1.459, 1.629, 22.879], [6.413, 1.586, 20.765], [7.68, 4.932, 19.102], [6.407, 5.108, 20.76], [10.591, 8.626, 24.35], [9.295, 6.876, 23.977], [10.415, 3.366, 20.278], [8.148, 1.627, 24.399], [5.0, -0.087, 20.264], [5.078, 6.894, 20.274], [1.458, 8.629, 22.879], [2.464, 8.522, 18.925], [7.822, 3.38, 22.586], [3.906, 8.646, 20.467], [6.511, 6.781, 18.8], [8.253, 1.722, 17.013], [7.818, 6.878, 22.592], [4.044, 3.379, 23.987], [10.59, 5.127, 24.347], [9.294, 3.377, 23.975], [1.184, 5.106, 20.8], [3.713, -0.272, 18.484], [5.341, 5.13, 24.362], [9.197, 1.541, 20.528], [2.898, 5.13, 24.407], [5.065, 3.366, 20.317], [3.996, 1.817, 17.029], [9.023, 3.344, 18.854], [5.343, 8.632, 24.356], [6.704, 5.127, 22.883], [1.596, 1.852, 13.162], [10.414, 5.519, 16.533], [6.589, 8.837, 16.831], [4.726, 8.054, 12.48], [8.726, 0.55, 14.859], [10.06, 8.789, 15.753], [2.257, 8.393, 16.936], [4.077, 6.062, 13.192], [1.215, 1.854, 16.988], [2.353, 1.486, 18.701], [5.987, 6.203, 16.181], [9.039, 7.253, 18.119], [2.5, 5.234, 19.204], [7.628, 4.479, 13.084], [1.113, -0.198, 18.705], [7.808, 9.025, 14.81], [7.929, 3.105, 14.738], [3.927, 3.777, 18.578], [6.288, 0.09, 18.652], [10.193, 0.299, 16.674], [6.017, 5.742, 13.932]]}, "notes_on_the_results": {"known_limit": "Where our DFT code holds a lanthanide's 4f shell in the core, it uses pslibrary's PAW files with an added f projector. That projector was set by agreement with VASP, so a repeat in VASP isn't wholly independent. "}, "run_times": ["melt and quench of 2 cells with the learned potential PET-MAD, 64 runs (165 atoms): 2,221 to 6,675 s each on 4 vCPUs (AMD EPYC, Intel Xeon).", "r²SCAN relaxation in our DFT code, 128 runs (165 atoms): 161 to 1,222 s each on 16 vCPUs (AMD EPYC, Intel Xeon).", "HSE06 single point in our DFT code, 4 runs (165 atoms): 526 to 1,057 s each on 16 vCPUs (AMD EPYC, Intel Xeon)."]}